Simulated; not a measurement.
{"formula": "ZrTi4S8", "space_group": "R-3m", "property": "magnetic ground state among collinear orders", "method": {"name": "r²SCAN", "program": "dft", "known_error": "On metals with no moment on V to Ni or in an f shell in our tests, it told rightly whether a magnet has a net moment or is an antiferromagnet in 4 of 7, gave moments to 7 of 18 that have no magnetic order, and made weak magnets' moments several times too large. Its competing phases and elements may have used one too. Put on one zero, their energies agreed within 0.13 meV per atom in nine of ten, but about one magnetic run in fifty ended in another state."}, "notes": ["The moments are spins alone, and a site's is that within a sphere whose radius is about 0.4 of its atom's shortest bond.", "A label such as Ti1 counts that element's sites, in the structure's order.", "The polarisation is averaged over about 0.1 eV."], "caution": "Some of these results are doubtful; see the notes after them.", "structure": {"cell": {"a": 6.912, "c": 17.806}, "sites": [["Zr", "3a", 0, 0, 0], ["Ti", "3b", 0, 0, 0.5], ["Ti", "9d", 0.5, 0, 0.5], ["S", "6c", 0, 0, 0.2436], ["S", "18h", 0.1634, 0.8366, 0.5813]], "relaxed_in": "r²SCAN", "starting_structure": "a calculated one from the Alexandria database"}, "values": {"magnetic_order": "ferromagnetic", "kind_of_order_is_decided_in_this_method": false, "net_moment_μB_per_formula_unit": 0.83, "magnetisation_T": 0.04, "site_moments_μB": {"Ti1": -0.08, "Ti2": 0.23}, "spin_polarisation_at_fermi_level_percent": 30, "list_of_orders": [{"order": "parallel spins", "energy_meV_per_magnetic_atom": 0}, {"order": "spins opposed in 2/3 of the Ti2–Ti2 pairs at 3.46 Å", "energy_meV_per_magnetic_atom": 4.6}, {"order": "no moments", "energy_meV_per_magnetic_atom": 7.0}]}, "ground_state": {"method": "r²SCAN", "program": "dft", "energy_above_hull_meV_per_atom": 21}, "notes_on_the_results": {"notes": ["By their coarse meshes of k-points, the list's energies can be several meV off.", "The magnetic order is undecided, since the lowest states are too close to rank with confidence. One of them has a net moment of 0.3 μB per formula unit, and the values are for another. DFT often gives a metal weak moments that the real one lacks, so this one's may not be real.", "This is the lowest state found from seven collinear starts. The list's distances and energies, per magnetic atom, are from rougher runs with fewer k-points, on the structure relaxed from parallel spins. With the full k-points, and relaxed only where that promised a gain, the best other state lies 0.4 meV per magnetic atom higher. The atoms that count as magnetic here are 3/4 of the Ti."]}}